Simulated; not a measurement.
{"formula": "Li6HgSn", "space_group": "R-3m", "property": "electric field gradients and quadrupole couplings", "method": {"name": "r²SCAN", "program": "dft", "known_error": "These runs use's own PAW data, which differ from the ground state's."}, "notes": ["The gradients are for atoms at rest. Vzz is the tensor's principal value of largest size. A coupling is the size of eQVzz/h, for the isotope's tabulated quadrupole moment Q (Stone, IAEA, INDC(NDS)-0833, 2021). A site's number counts its element's sites in the structure's order.", "Spin–orbit coupling is left out, which can move the gradients at and beside Hg and Sn. In our tests it moved some heavy elements' by next to nothing, and Bi's in Bi₂Se₃ by over half.", "We haven't compared a gradient at Hg with measurement, so the known error doesn't cover it."], "caution": "Some of these results are doubtful; see the notes after them.", "structure": {"cell": {"a": 4.637, "c": 22.617}, "sites": [["Li", "6c", 0, 0, 0.1243], ["Li", "6c", 0, 0, 0.2419], ["Li", "6c", 0, 0, 0.3736], ["Hg", "3a", 0, 0, 0], ["Sn", "3b", 0, 0, 0.5]], "relaxed_in": "r²SCAN", "starting_structure": "a calculated one from the Alexandria database"}, "values": {"sites": {"Li1": {"Vzz_1e21_V_per_m2": 0.07, "asymmetry": 0.0, "isotope": "7Li", "quadrupole_coupling_size_MHz": 0.069, "highest_NQR_line_MHz": 0.034}, "Li2": {"Vzz_1e21_V_per_m2": 0.0}, "Li3": {"Vzz_1e21_V_per_m2": -0.05, "asymmetry": 0.0, "isotope": "7Li", "quadrupole_coupling_size_MHz": 0.047, "highest_NQR_line_MHz": 0.023}, "Hg": {"Vzz_1e21_V_per_m2": 8.95, "asymmetry": 0.0, "Vzz_axis": "along c (towards a neighbouring Li)", "isotope": "201Hg", "quadrupole_coupling_size_MHz": 83.8, "highest_NQR_line_MHz": 41.9}, "Sn": {"Vzz_1e21_V_per_m2": 6.26, "asymmetry": 0.0}}}, "ground_state": {"method": "r²SCAN", "program": "dft", "energy_above_hull_meV_per_atom": 11, "magnetic_order": "none"}, "notes_on_the_results": {"notes": ["At Li2, Vzz is under 0.005 in size, and is counted as zero.", "At Li1, Li3 and Sn, a coarser mesh of k-points may change the gradient by up to a quarter, or by 0.04 × 10²¹ V/m² where it is small."]}, "run_times": {"this_property": ["r²SCAN single point with electric field gradients (8 atoms, 2,916 k-points): 43 s on 4 vCPUs (Intel Xeon).", "r²SCAN single point with electric field gradients on a coarser k-mesh as a check (8 atoms, 1,372 k-points): 11 s on 4 vCPUs (Intel Xeon).", "Together these used 3.6 vCPU-minutes."]}}